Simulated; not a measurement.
{"formula": "Sc6WO12", "space_group": "R-3", "property": "point defect", "of": {"defect": "Mn on Sc's site"}, "method": {"name": "HSE06 supercell at one k-point, with the atoms held where r²SCAN left them after a search in PBEsol, and corrected for its size", "program": "VASP 6.6.1, with our DFT code for the band gap and the permittivities, and pydefect 0.10.1 for the correction", "known_error": "Twelve levels of V to Ni in five semiconductors, none an oxide or halide, lay 0.2 eV too near the valence band on average and up to 0.75."}, "notes": ["Charges from +4 to −2 were calculated, in a supercell of 114 atoms whose images lie 11.1 Å apart. There, at one mean-value k-point, away from Γ, VASP relaxed 39 defect structures with PBEsol, and then, with r²SCAN, the best at each charge that the defect held. A relaxation stops, often at its first step in the second functional, once it is predicted to gain under 4 meV more in the first or 8 meV in the second, and that gain is counted. One that runs out of steps may have up to 50 meV left. The size correction (after Kumagai and Oba) uses a static permittivity of 23 to 34 by axis.", "Only the nearest neighbours are listed, so longer bonds may be left out.", "The remaining notes are on the crystal's structure and ground state.", "In a wide-gap oxide of Ti, V, Nb, Ta, Mo or W, the gap in r²SCAN is typically 0 to 15% below the measured edge of absorption, by our tests."], "caution": "Some of these results are doubtful; see the notes after them.", "values": {"host_band_gap_eV": 4.66, "stable_charges": [2, 1, 0, -1], "further_charges_may_be_stable": true, "transition_levels": [{"charges": "+2/+1", "above_valence_band_eV": 0.17, "below_conduction_band_eV": 4.49}, {"charges": "+1/0", "above_valence_band_eV": 1.53, "below_conduction_band_eV": 3.13}, {"charges": "0/-1", "above_valence_band_eV": 2.94, "below_conduction_band_eV": 1.71}]}, "structure": {"cell": {"a": 9.242, "c": 8.728}, "sites": [["Sc", "18f", 0.0331, 0.2498, 0.639], ["W", "3a", 0, 0, 0], ["O", "18f", 0.0243, 0.1848, 0.8796], ["O", "18f", 0.0242, 0.2169, 0.3945]], "relaxed_in": "r²SCAN", "starting_structure": "a calculated one from the Materials Cloud three-dimensional crystals database, as copied in the data set Massive Atomic Diversity"}, "ground_state": {"method": "r²SCAN", "program": "our DFT code", "energy_above_hull_meV_per_atom": 0, "magnetic_order": "none"}, "notes_on_the_results": {"notes": ["VASP then ran HSE06 on six of the defect's structures and on the perfect cell, with the atoms held. Those are the states that were stable in r²SCAN or might become so, and the hybrid hasn't tested any other charge. The valence-band top is the perfect cell's highest level, moved by r²SCAN's step from its k-point to the true top, and the gap of 4.7 eV is HSE06's by our DFT code. These values leave out spin–orbit coupling, which narrows the ground state's gap by 0.07 eV.", "The study in r²SCAN has these doubts. At a charge of +3, but for the move of the valence-band top to HSE06's, holes are bound hardly more deeply than in the perfect crystal, if at all, and may lie on the host. So that charge isn't counted. Whether a charge more positive than +2 is stable isn't known, since that turns on an energy that this method can't give. The hybrid ran only on its structures, so a level beside a charge of +3 isn't settled here either.", "As the Fermi level rises through the gap, the defect's charge goes from +2 to +1, then 0, then −1. (+2/+1) lies 0.17 eV above the valence-band top and 4.49 eV below the conduction-band bottom. (+1/0) lies 1.53 eV above the valence-band top and 3.13 eV below the conduction-band bottom. (0/−1) lies 2.94 eV above the valence-band top and 1.71 eV below the conduction-band bottom.", "Counting from the valence-band top, the study from r²SCAN's energies, in the same gap, has (+3/+2) at 0.53 eV; (+2/+1) at 0.69 eV; (+1/0) at 2.09 eV; (0/−1) at 3.19 eV. Not all of that study's levels are settled.", "At a charge of +2, with two unpaired electrons and 77% of the atoms' spin on one Mn, it has 6 O at 1.78 to 1.98 Å, where Sc had 6 O at 2.04 to 2.21 Å. At a charge of +1, with three unpaired electrons and 93% of the atoms' spin on one Mn, it has 6 O at 1.88 to 2.11 Å, where Sc had 6 O at 2.04 to 2.21 Å. At a charge of 0, with four unpaired electrons and 95% of the atoms' spin on one Mn, it has 5 O at 1.88 to 2.10 Å, where Sc had 6 O at 2.04 to 2.21 Å (of which 1 O is now 2.69 Å away), and lies 0.3 Å off the site. At a charge of −1, with five unpaired electrons and 95% of the atoms' spin on one Mn, it has 6 O at 2.02 to 2.45 Å, where Sc had 6 O at 2.04 to 2.21 Å.", "At a charge of +3, HSE06 leaves a force of 1.0 eV/Å, net of any in the perfect cell, on an atom of a localised state that misses being stable by 0.35 eV, so that state might gain up to some tenths of an eV by relaxing.", "Where Mn has a partly filled d or f shell, its levels are less sure, since its structures and spins are r²SCAN's, and a hybrid too can misplace such a shell. That near the valence-band top, and at so high a charge, (+2/+1) may not lie in the gap at all, given the error of the correction for the cell's size.", "In the study in r²SCAN, the last hole at a charge of +2 is bound hardly more deeply, if at all, than one that traps itself in the perfect crystal, which gains 0.60 eV with its self-interaction avoided. So it may belong or pass to the host, and that charge may not be stable. In such a compound of W, HSE06's gap may be too wide as well as too narrow, and the levels' depths err with it."]}, "run_times": {"this_property": ["Our DFT code, HSE06 single point with band energies (19 atoms, 3×3×3 k-mesh, bands at 6 k-points): 71 s on 16 vCPUs (AMD EPYC).", "Our DFT code, r²SCAN single point with band energies (19 atoms, 100 k-points, bands at 4 k-points): 12 s on 4 vCPUs (AMD EPYC).", "Our DFT code, r²SCAN DFPT Γ-point phonons, permittivity and Born charges with their ground state (19 atoms, 54 k-points, further k-points of its own for the field's response): 31 s on 16 vCPUs (AMD EPYC).", "pydefect, finite-size charge corrections, 44 runs: 2 to 4 s each on 4 vCPUs, summing to 1.9 min.", "Its runs, timed or not, include those on the perfect crystal, and the semilocal search for the defect's structures."]}}